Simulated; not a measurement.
{"material": "amorphous SiO₂/largely crystalline HfO₂ with an oxide layer of 50% C and 50% Gd", "family": "dipole layers between amorphous silica and largely crystalline hafnia", "design": {"dopant": "Gd", "codopant": "C", "share": 50}, "added_cations_1e14_per_cm2": {"C": 3.63, "Gd": 3.63}, "method": "Learned potentials made this structure. NEP89 quenched the two films, and PET-MAD relaxed them, and then, with every mass set to 25 u, melted the middle of the stack at 5000 K, held it at 3200 K for 4.5 ps, cooled it to 1400 K in 9 ps and then to 100 K, and relaxed it. r²SCAN in VASP at 420 eV (PAW, Γ point, dipole correction) then relaxed it for up to 12 steps, towards 0.12 eV/Å. Atoms tagged 0 stayed where the potentials put them, and those tagged 2 moved as one body. A threshold shift is the vacuum step of a blank, which is the same stack with a layer of HfO₂, less this stack's. The learned potential is poor for open 4f shells, so it melted Y in place of Gd, and only the DFT relaxation tells the two apart. There Gd is trivalent, with its 4f electrons held in the core, so their levels are left out of the gap. In trials with C alone, no chain of bonds joined the silica to the hafnia in 12 of 16 cells. The shift of such a cell is that of two separate faces with the oxide between them, and not of a bonded gate stack. About half of the carbon was free CO₂. Our DFT code has no PAW file of Eu, Gd or Yb with 4f in the core, so VASP calculated these cells. The undoped ones are our DFT code's.", "check_against_measurements": "This method missed its check: for six elements, differences between mean shifts were 0.32 V off, where 0.25 was allowed and predicting no change gives 0.44. That supports a large change's direction, and not its size. The other quantities are unchecked. No measured shift was compared for C. Measured with Gd alone, in other stacks: about −0.35 V from a cap of unknown dose, though +0.11 V without the gate's silicon overlayer (Caraveo-Frescas et al., Applied Physics Letters, 2012).", "limits": "There is no silicon channel, gate metal or fixed charge, and the layer was put at the interface by hand. The potentials have no explicit long-range electrostatics. PET-MAD's energies favour large dipoles more than r²SCAN's do, so it probably exaggerates differences between layers. The slab's free faces can set its gap. The melt's height is fixed by an assumed volume for each oxide, which the added thickness mostly repeats.", "note": "This is one small glass. Its step scatters from glass to glass by 0.6 to 1.2 V, depending on the layer, so only the mean of many is a prediction. A state's shares are of its weight inside VASP's PAW spheres, and another division would give other shares.", "zero_of_the_shifts": "The blank only adds HfO₂ to HfO₂, which should shift nothing, yet its vacuum step lies 0.26 ± 0.05 V from that of the stack with no layer, for an unknown cause. So the zero of these shifts is unsure by about that much, and those from the blank were mostly more negative than the measured ones.", "threshold_shift_of_all_cells_V": {"mean": -0.53, "standard_error": 0.09, "cells": 125, "mean_from_the_stack_with_no_layer": -0.276}, "r2SCAN": {"vacuum_step_hafnia_less_silica_eV": -1.306, "slab_gap_eV": 4.437, "highest_filled_state_shares": {"O": 0.95, "Si": 0.0, "Hf": 0.05, "Gd": 0.0, "C": 0.0}, "lowest_empty_state_shares": {"O": 0.14, "Si": 0.0, "Hf": 0.83, "Gd": 0.02, "C": 0.0}, "threshold_shift_V": -0.286, "largest_force_left_eV_per_angstrom": 0.202, "dopants": {"C": {"effective_coordination_number": 2.24, "oxygen_bond_angstrom": 1.197, "share_of_its_oxygens_on_Si": 0.0, "share_of_its_oxygens_on_Hf": 0.44}, "Gd": {"effective_coordination_number": 5.22, "oxygen_bond_angstrom": 2.281, "share_of_its_oxygens_on_Si": 0.26, "share_of_its_oxygens_on_Hf": 0.84}}, "Si_O_Si_bridges": 44, "oxygens_on_one_Si": 8, "O_O_bonds": 0}, "structure_from_the_learned_potentials": {"cell_angstrom": [10.5, 10.5, 30.0], "elements": "O O O Si O Si O Si O O O Si Si O Si O Si O O Si O O O Si Si O O O Si Si O Si O Si O Si O Si O Si O O Si O Si O O O O Si O O O O O O O O O O Si O Si O Si O O O O O Si O O O O O Hf O Hf Hf Hf Hf O O O O Hf O O Hf O O Hf O O Hf O O Hf O O O Hf O O O O Hf O Hf Hf O O O Hf O Hf O Hf O Hf O O Hf O O O O O O O O O O Hf Hf O Hf O Hf O O Hf O O O O Gd O C O C C O O Gd O Gd O O O O C Gd O O", "tags": "0001011001011100000101101101110001101010100110110100101011000011010100011111211122112121222222122211211121212212221112121112222121121121221221121111111111111111111111", "positions_angstrom": [[5.747, 2.725, 7.733], [1.735, 3.892, 5.764], [0.318, 4.396, 7.91], [6.334, 3.015, 9.174], [6.294, 5.914, 7.593], [4.84, 3.661, 11.598], [1.612, 3.924, 10.214], [0.259, 4.372, 6.283], [9.318, 0.576, 5.502], [7.554, 5.423, 12.744], [5.131, 6.697, 5.497], [9.778, 8.857, 11.428], [0.61, 4.964, 9.401], [0.785, 2.081, 11.995], [8.843, 1.992, 6.162], [10.344, 5.91, 5.88], [7.461, 5.685, 8.695], [9.013, 8.357, 6.142], [1.593, 8.544, 7.866], [6.701, 9.023, 11.137], [6.5, 4.325, 5.542], [5.684, 9.006, 9.867], [10.062, 10.258, 12.231], [5.953, 2.95, 6.144], [1.571, 7.987, 9.386], [6.281, 7.744, 12.087], [3.918, 0.04, 8.729], [9.814, 5.114, 10.312], [6.152, 2.164, 17.538], [4.261, 8.959, 9.088], [9.634, 3.344, 5.673], [9.035, 6.769, 6.344], [1.346, 0.962, 8.535], [1.758, 3.387, 11.725], [5.966, 2.642, 12.294], [6.416, 5.857, 5.963], [0.377, 8.663, 10.238], [2.049, 9.017, 6.384], [6.913, 1.742, 9.993], [10.226, 0.905, 8.566], [7.017, 6.263, 10.165], [4.352, 7.884, 7.836], [3.193, 3.701, 6.492], [1.425, 6.381, 9.332], [6.503, 6.15, 11.734], [0.735, 9.336, 5.526], [3.029, 8.406, 10.011], [5.145, 5.227, 11.957], [9.304, 1.963, 7.732], [7.0, 1.54, 11.598], [8.743, 6.346, 7.917], [9.842, 10.011, 7.839], [1.177, 4.379, 12.89], [4.4, 3.028, 5.579], [8.277, 8.914, 10.744], [3.531, 5.275, 6.973], [5.052, 3.554, 10.008], [3.352, 3.17, 12.019], [7.236, 1.981, 5.827], [2.794, 10.474, 6.491], [9.833, 9.723, 6.239], [7.792, 6.409, 5.389], [9.944, 1.243, 11.64], [8.515, 1.914, 12.155], [3.943, 6.858, 6.599], [9.753, 1.1, 10.063], [7.516, 4.09, 9.012], [9.336, 7.645, 16.004], [2.828, 7.73, 5.786], [3.059, 2.506, 7.614], [2.815, 0.906, 7.844], [6.579, 10.492, 11.901], [1.548, 4.905, 16.042], [4.214, 5.88, 17.159], [3.261, 0.987, 19.409], [9.05, 3.135, 21.014], [0.466, 5.667, 24.181], [5.624, 0.649, 17.474], [8.92, 9.632, 19.034], [0.545, 7.472, 20.148], [2.217, 8.331, 23.076], [7.465, 5.668, 24.181], [8.894, 0.166, 17.396], [7.028, 1.222, 14.569], [7.467, 6.92, 22.597], [5.813, 7.815, 20.854], [9.215, 8.331, 23.079], [5.683, 2.849, 20.913], [7.464, 4.196, 22.793], [5.713, 3.08, 23.083], [0.465, 9.446, 22.793], [9.214, 4.52, 24.608], [7.467, 0.415, 24.187], [7.463, 1.669, 22.605], [7.217, 5.479, 19.109], [0.466, 0.414, 24.187], [5.72, 9.768, 24.608], [2.216, 4.517, 24.61], [9.62, 2.003, 17.503], [2.251, 8.407, 21.003], [7.468, 9.448, 22.79], [0.972, 1.245, 16.953], [5.824, 4.969, 17.715], [5.054, 0.016, 14.459], [5.71, 1.712, 24.559], [6.274, 3.206, 16.293], [2.214, 6.96, 24.548], [9.031, 5.938, 17.922], [5.715, 6.962, 24.551], [3.964, 5.667, 24.179], [7.492, 2.071, 20.506], [3.962, 4.194, 22.791], [9.213, 9.766, 24.611], [9.217, 1.71, 24.559], [0.638, 3.763, 14.831], [5.051, 3.1, 18.334], [7.619, 6.94, 20.479], [2.213, 1.707, 24.562], [3.889, 10.322, 18.029], [5.713, 4.522, 24.605], [2.282, 5.655, 17.695], [2.144, 2.948, 20.994], [8.148, 7.824, 18.635], [2.213, 3.077, 23.086], [0.465, 6.919, 22.596], [3.966, 6.92, 22.596], [2.218, 9.765, 24.606], [7.769, 0.182, 20.19], [9.218, 6.96, 24.553], [0.384, 9.422, 19.436], [0.452, 6.779, 18.082], [0.465, 1.667, 22.604], [0.003, 1.762, 19.336], [7.549, 2.328, 18.39], [9.213, 3.079, 23.085], [3.886, 7.219, 20.348], [3.962, 1.668, 22.604], [5.718, 8.331, 23.077], [2.098, 6.151, 19.881], [3.968, 0.414, 24.186], [3.97, 9.447, 22.792], [9.149, 8.254, 20.969], [3.85, 3.418, 19.984], [0.465, 4.194, 22.794], [9.571, 5.904, 20.074], [2.178, 8.936, 13.801], [9.775, 4.09, 18.016], [1.374, 0.649, 20.555], [2.884, 0.389, 16.335], [6.039, 0.611, 14.51], [4.56, 5.31, 19.795], [1.912, 1.232, 16.106], [2.381, 8.403, 14.803], [2.586, 7.87, 15.82], [7.482, 5.499, 16.531], [9.742, 5.67, 12.36], [7.765, 8.782, 14.74], [7.765, 4.076, 14.817], [9.501, 2.732, 15.579], [1.925, 2.005, 15.098], [9.889, 7.711, 12.514], [3.906, 8.502, 18.77], [8.55, 8.221, 15.365], [0.353, 3.954, 20.01], [2.36, 3.913, 18.589], [9.637, 5.01, 14.444]]}, "structure_after_r2SCAN": {"cell_angstrom": [10.5, 10.5, 30.0], "elements": "O O O Si O Si O Si O O O Si Si O Si O Si O O Si O O O Si Si O O O Si Si O Si O Si O Si O Si O Si O O Si O Si O O O O Si O O O O O O O O O O Si O Si O Si O O O O O Si O O O O O Hf O Hf Hf Hf Hf O O O O Hf O O Hf O O Hf O O Hf O O Hf O O O Hf O O O O Hf O Hf Hf O O O Hf O Hf O Hf O Hf O O Hf O O O O O O O O O O Hf Hf O Hf O Hf O O Hf O O O O Gd O C O C C O O Gd O Gd O O O O C Gd O O", "tags": "0001011001011100000101101101110001101010100110110100101011000011010100011111211122112121222222122211211121212212221112121112222121121121221221121111111111111111111111", "positions_angstrom": [[5.747, 2.725, 7.733], [1.735, 3.892, 5.764], [0.318, 4.396, 7.91], [6.324, 3.024, 9.179], [6.294, 5.914, 7.593], [4.814, 3.698, 11.598], [1.602, 3.968, 10.223], [0.259, 4.372, 6.283], [9.318, 0.576, 5.502], [7.517, 5.456, 12.685], [5.131, 6.697, 5.497], [9.768, 8.927, 11.432], [0.585, 4.977, 9.394], [0.743, 2.146, 11.984], [8.843, 1.992, 6.162], [10.344, 5.91, 5.88], [7.461, 5.685, 8.695], [9.013, 8.357, 6.142], [1.593, 8.544, 7.866], [6.68, 9.065, 11.13], [6.5, 4.325, 5.542], [5.684, 9.029, 9.848], [10.064, 10.318, 12.234], [5.953, 2.95, 6.144], [1.557, 8.009, 9.394], [6.252, 7.778, 12.06], [3.918, 0.04, 8.729], [9.767, 5.095, 10.271], [6.012, 2.245, 17.389], [4.258, 8.962, 9.082], [9.634, 3.344, 5.673], [9.035, 6.769, 6.344], [1.346, 0.962, 8.535], [1.736, 3.435, 11.736], [5.944, 2.69, 12.315], [6.416, 5.857, 5.963], [0.371, 8.707, 10.246], [2.049, 9.017, 6.384], [6.877, 1.754, 10.016], [10.226, 0.905, 8.566], [6.993, 6.29, 10.142], [4.352, 7.884, 7.836], [3.193, 3.701, 6.492], [1.377, 6.408, 9.351], [6.458, 6.191, 11.697], [0.735, 9.336, 5.526], [3.025, 8.405, 10.008], [5.102, 5.272, 11.934], [9.304, 1.963, 7.732], [6.953, 1.563, 11.624], [8.743, 6.346, 7.917], [9.842, 10.011, 7.839], [1.155, 4.426, 12.898], [4.4, 3.028, 5.579], [8.262, 8.985, 10.759], [3.531, 5.275, 6.973], [5.047, 3.578, 10.01], [3.329, 3.207, 12.015], [7.236, 1.981, 5.827], [2.794, 10.474, 6.491], [9.833, 9.723, 6.239], [7.792, 6.409, 5.389], [9.914, 1.294, 11.637], [8.474, 1.931, 12.166], [3.943, 6.858, 6.599], [9.745, 1.121, 10.06], [7.516, 4.09, 9.012], [9.338, 7.59, 15.887], [2.828, 7.73, 5.786], [3.059, 2.506, 7.614], [2.815, 0.906, 7.844], [6.513, 10.518, 11.912], [1.436, 5.016, 15.985], [4.112, 5.941, 16.972], [3.133, 1.053, 19.213], [8.894, 3.224, 20.856], [0.323, 5.771, 24.003], [5.48, 0.729, 17.338], [8.785, 9.705, 18.874], [0.398, 7.546, 20.009], [2.074, 8.435, 22.898], [7.321, 5.772, 24.003], [8.806, 0.238, 17.235], [6.8, 0.936, 14.609], [7.323, 7.024, 22.419], [5.667, 7.92, 20.704], [9.072, 8.435, 22.901], [5.559, 2.968, 20.753], [7.32, 4.3, 22.615], [5.569, 3.184, 22.905], [0.321, 9.55, 22.615], [9.07, 4.624, 24.43], [7.323, 0.519, 24.009], [7.32, 1.773, 22.427], [7.075, 5.574, 18.97], [0.322, 0.518, 24.009], [5.576, 9.872, 24.43], [2.072, 4.621, 24.432], [9.491, 2.075, 17.39], [2.106, 8.515, 20.843], [7.324, 9.552, 22.612], [0.932, 1.563, 16.859], [5.698, 5.049, 17.572], [5.032, -0.589, 14.616], [5.567, 1.816, 24.381], [6.124, 3.262, 16.131], [2.07, 7.064, 24.37], [8.89, 5.999, 17.815], [5.572, 7.066, 24.373], [3.82, 5.771, 24.001], [7.353, 2.154, 20.35], [3.818, 4.298, 22.613], [9.07, 9.87, 24.433], [9.073, 1.814, 24.381], [0.541, 3.836, 14.812], [4.926, 3.188, 18.197], [7.47, 7.044, 20.316], [2.069, 1.811, 24.384], [3.768, 10.374, 17.875], [5.569, 4.626, 24.427], [2.205, 5.774, 17.606], [2.042, 3.032, 20.838], [8.009, 7.912, 18.463], [2.07, 3.181, 22.908], [0.321, 7.023, 22.418], [3.822, 7.024, 22.417], [2.074, 9.869, 24.428], [7.63, 0.279, 19.997], [9.074, 7.064, 24.375], [0.24, 9.464, 19.257], [0.31, 6.812, 18.011], [0.322, 1.771, 22.426], [-0.151, 1.818, 19.215], [7.416, 2.414, 18.232], [9.07, 3.183, 22.906], [3.752, 7.314, 20.219], [3.819, 1.772, 22.426], [5.574, 8.435, 22.898], [1.97, 6.246, 19.776], [3.824, 0.518, 24.008], [3.826, 9.551, 22.614], [8.992, 8.363, 20.799], [3.729, 3.518, 19.83], [0.322, 4.298, 22.616], [9.394, 6.006, 19.95], [1.938, 8.777, 13.931], [9.616, 4.156, 17.872], [1.262, 0.677, 20.424], [2.724, 0.446, 16.213], [5.916, 0.168, 14.611], [4.415, 5.422, 19.611], [1.839, 1.386, 15.978], [2.107, 8.368, 15.004], [2.28, 7.966, 16.098], [7.356, 5.569, 16.41], [9.725, 5.74, 12.322], [7.676, 8.605, 14.599], [7.659, 4.125, 14.697], [9.393, 2.768, 15.454], [1.893, 2.104, 14.926], [9.856, 7.795, 12.532], [3.769, 8.562, 18.625], [8.505, 8.103, 15.234], [0.229, 4.047, 19.884], [2.264, 4.022, 18.454], [9.574, 5.081, 14.407]]}, "run_times": ["melt and quench of 2 cells with the learned potential PET-MAD, 64 runs (166 atoms): 3,452 to 7,091 s each on 4 vCPUs (AMD EPYC).", "r²SCAN relaxation in VASP, 126 runs (166 atoms): 1,033 to 8,499 s each on 16 vCPUs (AMD EPYC, Intel Xeon).", "HSE06 single point in VASP, 4 runs (166 atoms): 1,476 to 3,916 s each on 16 vCPUs (AMD EPYC)."]}